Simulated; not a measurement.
{"formula": "Ag2SiSe3", "space_group": "Cmc2_1", "property": "point defect", "of": {"defect": "Se vacancy", "site_is_one_of": [["Se", "4a", 0, 0.3645, 0.8232], ["Se", "8b", 0.1601, 0.2025, 0.3851]]}, "method": {"name": "r²SCAN+rVV10 supercell at one k-point, searched from several starting structures in PBEsol, corrected for its size, and set against HSE06's band edges", "program": "VASP 6.6.1, with our DFT code for the band edges and the permittivity, and pydefect 0.10.1 for the correction", "known_error": "Seven anion vacancies' levels were 0.6 eV from measured ones on average; formation energies were 0.5 eV off for Schottky and Frenkel pairs, nearly all in halides, and a like calculation of neutral oxygen vacancies was 0.8 eV off."}, "notes": ["Charges from +2 to −2 were calculated, in a supercell of 48 atoms whose images lie 9.9 Å apart. There, at one mean-value k-point, away from Γ, VASP relaxed 14 defect structures with PBEsol, and then, with r²SCAN+rVV10, the best at each charge that the defect held. A relaxation stops, often at its first step in the second functional, once it is predicted to gain under 4 meV more in the first or 8 meV in the second, and that gain is counted. One that runs out of steps may have up to 50 meV left. The size correction (after Kumagai and Oba) uses a static permittivity of 9.7 to 11.6 by axis.", "Only the nearest neighbours are listed, so longer bonds may be left out.", "The remaining notes are on the crystal's structure and ground state.", "r²SCAN+rVV10 puts Cu's and Ag's filled d levels too high, so such a compound's gap is typically 0.6 to 1.1 eV too narrow, and can close."], "caution": "Some of these results are doubtful; see the notes after them.", "values": {"stable_charges": null, "transition_levels": null, "formation_energy_with_fermi_level_at_valence_band_top_eV": null, "formation_energy_with_fermi_level_in_mid_gap_eV": null}, "structure": {"cell": {"a": 11.922, "b": 7.333, "c": 6.635}, "sites": [["Ag", "8b", 0.1435, 0.1347, 0], ["Si", "4a", 0, 0.3433, 0.4625], ["Se", "4a", 0, 0.3645, 0.8232], ["Se", "8b", 0.1601, 0.2025, 0.3851]], "relaxed_in": "r²SCAN+rVV10", "starting_structure": "a calculated one, made by putting other elements into a structure from the Materials Project or the Crystallography Open Database and relaxing it with the learned potential PET-OMat"}, "ground_state": {"method": "r²SCAN+rVV10", "program": "our DFT code", "energy_above_hull_meV_per_atom": 40, "magnetic_order": "none"}, "notes_on_the_results": {"notes": ["The band edges are HSE06's, by our DFT code, 1.5 eV apart. Aligned by the mean electrostatic potential, HSE06's valence-band top lies 0.37 eV below r²SCAN+rVV10's, and its conduction-band bottom 0.23 eV above r²SCAN+rVV10's, whose gap is 0.89 eV with the supercell's settings. Unless it is said below, a deep level stays put while those edges move, so its depth changes by that edge's shift.", "The defect's levels aren't settled, since at a charge of +2, +1, 0 and −2 the whole cell rearranged. Started from the same rearrangement, the perfect supercell gains nothing that matters in PBEsol, so the rearrangement is the defect's own, and reaches too far for this cell.", "The study goes on without counting those runs of the defect, so none of the numbers below is settled. That leaves no calculated state at a charge of +2, +1 and 0, though one there may be stable. It may lie far lower, so any formation energy below may be far too high, and any charge beyond those that were calculated is a guess. As the Fermi level rises through the gap, the defect's charge goes from 0 to −1. (0/−1) isn't settled: at a charge of 0, a state that holds its hole may be missing. It isn't known whether the defect can turn positive.", "At a charge of −1, with one unpaired electron and 32% of the atoms' spin on one Si, one Ag atom nearby moves 1.2 Å towards the site, and then has 1 Si at 2.71 Å, 3 Se at 2.79 to 2.93 Å and 2 Ag at 2.84 to 2.96 Å, while 2 other Ag atoms move 0.7 Å towards the site.", "Formation energy, not settled: 1.55 eV with the Fermi level in mid-gap (2.18 eV or less at the valence-band top and 0.81 eV at the conduction-band bottom), under the conditions of growth that favour the defect most, with a chemical potential, counted from the element at 0 K, of −0.48 eV for Se, in equilibrium with elemental Ag, solid SiSe₂ (structure by analogy) and solid Ag₈SiSe₆ from Alexandria. Under the conditions that favour it least, it costs 0.48 eV more. These energies put the crystal 40 meV per atom above its competing phases of other formulas, so it is taken as level with them, which narrows the chemical potentials' range or fixes them.", "At a charge of −1 and −2 at least one starting structure didn't settle, or rearranged the whole cell, and is left out. It didn't settle on every site, so a lower one may have been missed.", "These further numbers aren't settled. States at a charge of +2, +1, 0 and −2 aren't counted, since the whole cell rearranged. If they are counted, then by r²SCAN+rVV10's own states, at +2, +1, 0, −1 and −2, (+2/0) lies 0.03 eV above the valence-band top, (0/−1) lies 0.16 eV below the conduction-band bottom, the uncounted state at a charge of +1 misses being stable by 0.45 eV and the uncounted state at a charge of −2 misses being stable by 0.15 eV. A carrier in a wide orbital is counted from its band edge there, and moves with it from r²SCAN to HSE06. The energy of so spread a hole depends on the cell. At its one k-point, the perfect crystal's highest filled level lies 0.24 eV below the valence-band top. The formation energy in mid-gap is then 0.97 eV, under the conditions of growth that favour the defect most.", "The remaining notes are on the crystal's structure and ground state.", "Another structure of this formula, one built by analogy with a form of Ag₂SiS₃, in space group P2_1/c, lies 18 meV per atom below the crystal."]}, "run_times": {"this_property": ["Our DFT code, r²SCAN single point, 2 runs (12 atoms): 15 s (36 k-points) and 65 s (150 k-points) on 4 vCPUs (AMD EPYC).", "Our DFT code, r²SCAN single point with band energies (12 atoms, 96 k-points, bands at 93 k-points): 32 s on 16 vCPUs (AMD EPYC).", "Our DFT code, r²SCAN single point with band energies (12 atoms, 96 k-points, bands at 8 k-points): 27 s on 4 vCPUs (AMD EPYC).", "Our DFT code, HSE06 single point with band energies (12 atoms, 64 k-points, bands at 1 k-point): 84 s on 16 vCPUs (AMD EPYC 9R45).", "Our DFT code, r²SCAN single point with band energies (12 atoms, 105 k-points, bands at 4 k-points): 16 s on 4 vCPUs (Intel Xeon 6975P-C).", "Our DFT code, r²SCAN DFPT Γ-point phonons, permittivity and Born charges with their ground state (12 atoms, 96 k-points, 600-point k-mesh for the density and further k-points of its own for the field's response): 2.9 min on 16 vCPUs (AMD EPYC).", "pydefect, finite-size charge corrections, 16 runs: 2 to 3 s each on 4 vCPUs, summing to 39 s.", "Its runs, timed or not, include those on the perfect crystal, and any on an element, but not those behind its hull of competing phases."]}}